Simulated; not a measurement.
{"formula": "Ba2Co(AsO4)2", "space_group": "P-1", "property": "magnetic ground state among collinear orders", "method": {"name": "r²SCAN+U (U = 2.3 eV on Co)", "program": "dft", "known_error": "On oxides and halides with a U in our tests, it told rightly whether a magnet has a net moment or is an antiferromagnet in 158 of 184, missed measured ordered moments by 0.3 μB on average, and gave an order to 10 of 11 that really have none. Its competing phases and elements may have used one too. Put on one zero, their energies agreed within 0.13 meV per atom in nine of ten, but about one magnetic run in fifty ended in another state."}, "notes": ["The moments are spins alone, and a site's is that within a sphere whose radius is about 0.4 of its atom's shortest bond.", "A label such as O1 counts that element's sites, in the structure's order.", "In our tests on oxides, the gap in r²SCAN with a U missed measured ones by 0.5 eV on average, and was about as often too wide as too narrow."], "caution": "Some of these results are doubtful; see the notes after them.", "values": {"magnetic_order": "antiferromagnetic", "kind_of_order_is_decided_in_this_method": true, "net_moment_μB_per_formula_unit": 0.0, "site_moments_μB": {"Co": [2.59, -2.59], "O1": [0.04, -0.04], "O4": [0.03, -0.03]}, "list_of_orders": [{"order": "the ground state's order (spins opposed in all of the Co–Co pairs at 4.86 Å, none at 5.60 Å and all at 7.96 Å)", "energy_meV_per_magnetic_atom": -0.6}, {"order": "spins opposed in all of the Co–Co pairs at 4.86 Å, none at 5.60 Å and none at 7.96 Å", "energy_meV_per_magnetic_atom": -0.6}, {"order": "spins opposed in all of the Co–Co pairs at 4.86 Å, all at 5.60 Å and none at 7.96 Å", "energy_meV_per_magnetic_atom": -0.5}, {"order": "spins opposed in all of the Co–Co pairs at 4.86 Å, all at 5.60 Å and all at 7.96 Å", "energy_meV_per_magnetic_atom": -0.5}, {"order": "parallel spins", "energy_meV_per_magnetic_atom": 0}]}, "structure": {"cell": {"a": 4.861, "b": 5.601, "c": 7.959, "alpha": 92.07, "beta": 85.92, "gamma": 82.98}, "sites": [["Ba", "2i", 0.2026, 0.3933, 0.7264], ["Co", "1a", 0, 0, 0], ["As", "2i", 0.3593, 0.1503, 0.2229], ["O", "2i", 0.2038, 0.2891, 0.0597], ["O", "2i", 0.2548, 0.8726, 0.2163], ["O", "2i", 0.2625, 0.3307, 0.3955], ["O", "2i", 0.2888, 0.8769, 0.8018]], "relaxed_in": "r²SCAN+U (U = 2.3 eV on Co)", "starting_structure": "a calculated one from the Open Quantum Materials Database"}, "ground_state": {"method": "r²SCAN+U", "program": "dft", "energy_above_hull_meV_per_atom": 37}, "notes_on_the_results": {"notes": ["By their coarse meshes of k-points, the list's energies can be several meV off.", "The lowest orders that were compared lie within 1 meV per magnetic atom of each other, so in this method the crystal would order only below about 10 K, if at all, unless other pairs of spins couple more strongly.", "The crystal's relaxation moved far from the starting structure.", "Spins are opposed in all of the Co–Co pairs at 4.86 Å and in none at 5.60 Å. The spins form alternating (101) layers, 4.3 Å apart.", "This is the lowest state found from 13 collinear starts. The list's distances and energies, per Co, are from rougher runs with fewer k-points, on the structure relaxed from parallel spins. With the full k-points, and relaxed only where that promised a gain, this state lies 0.6 meV per Co below parallel spins. Relaxing this order promised next to no gain, so its structure is the one to which the parallel start relaxed. The list leaves out further states, from 0.0 up.", "The electrons with a U may settle in several states, and this is the lowest that a search found in this cell."]}}